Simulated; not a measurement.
{"formula": "CuGeO3", "space_group": "Pmma", "property": "magnetic ordering temperature, exchange couplings and magnons", "method": {"name": "r²SCAN+U (U = 3 eV on Cu) fit to collinear orders' energies, with a classical Monte Carlo", "program": "The DFT code and UppASD 6.0.2", "known_error": "Our tests had too few crystals with such spins to give its error."}, "notes": ["The couplings are from the energies of collinear orders, with the relaxed crystal held. 19 runs were made, in cells of up to 40 atoms. The k-meshes have 18 to 36 points.", "The magnons are from linear spin-wave theory without anisotropy.", "Without a U, this fit gave KCuF₃ five times its measured temperature, so with spins on Cu its temperatures may be far too high.", "The Curie–Weiss temperature is much rougher than an ordering temperature, and can have the wrong sign where couplings compete.", "A coupling's neighbours are the number of such pairs that an atom of its first site has, on average.", "With the same couplings, quantum spins S would have mean-field and Curie–Weiss temperatures (S + 1)/S times as large as these classical ones.", "With a U the couplings and magnons may still be too strong. Classical spins order too low, which can hide that in the temperature.", "The remaining notes are on the crystal's structure and ground state.", "In our tests on ten oxides and oxychlorides of divalent Cu, the gap in r²SCAN with a U missed measured ones by 0.4 eV on average, and was from 1.0 too narrow to 0.4 too wide.", "r²SCAN+U can choose the wrong magnetic order, or give one to a crystal that really has none."], "structure": {"cell": {"a": 8.473, "b": 2.949, "c": 4.831}, "sites": [["Cu", "2a", 0, 0, 0], ["Ge", "2f", 0.25, 0.5, 0.4248], ["O", "2e", 0.25, 0, 0.6311], ["O", "4j", 0.0818, 0.5, 0.2168]], "relaxed_in": "r²SCAN+U (U = 3 eV on Cu)", "starting_structure": "a calculated one from the Open Quantum Materials Database"}, "values": {"neel_temperature_K": 16, "mean_field_temperature_K": 52, "curie_weiss_temperature_K": -73, "model_keeps_the_order": true, "magnon_bandwidth_meV": 23, "fastest_magnon_speed_km_per_s": 7.5, "slowest_magnon_speed_km_per_s": 3.3, "mean_spins_with_what_they_induce_μB": {"Cu": 1.0}, "chief_couplings": [{"pair": "Cu–Cu", "distance_Å": 2.95, "neighbours": 2, "spins": "opposed", "J_meV": -7.34}, {"pair": "Cu–Cu", "distance_Å": 4.24, "neighbours": 2, "spins": "opposed", "J_meV": -0.76}, {"pair": "Cu–Cu", "distance_Å": 5.16, "neighbours": 4, "spins": "parallel", "J_meV": 0.04}, {"pair": "Cu–Cu", "distance_Å": 5.66, "neighbours": 4, "spins": "opposed", "J_meV": 0.03}, {"pair": "Cu–Cu", "distance_Å": 5.9, "neighbours": 2, "spins": "parallel", "J_meV": -1.66}, {"pair": "Cu–Cu", "distance_Å": 7.07, "neighbours": 8, "spins": "parallel", "J_meV": 0.05}]}, "measured": ["Measurements find no magnetic order, by magnetic susceptibility, on a single crystal (with a spin-Peierls singlet ground state; Chen et al., Nature Communications, 2021)."], "ground_state": {"method": "r²SCAN+U", "program": "dft", "energy_above_hull_meV_per_atom": 19, "magnetic_order": "antiferromagnetic"}, "notes_on_the_results": {"notes": ["They are fitted to E = −Σ J e·e over pairs of unit vectors, so a positive J favours parallel spins. There are 9 couplings, out to 7.3 Å, which take in those of longer bonds. Of the couplings, 3 are too small to tell from none, and taken as none. The fit misses the energies by 0.02 meV per spin, where those energies span 17 meV per spin.", "All of one atom's couplings add up to: Cu +13.4 meV. In such a sum each counts as positive where it favours this order. In the model, parallel spins lie 16 meV per spin above this order, with the structure held.", "In the model this order is stable against every small turn, so no spiral, canting or other order lies lower.", "The remaining notes are on the crystal's structure and ground state.", "The crystal's relaxation began in space group P2_1/c with 20 atoms in the primitive cell, and ended within 0.03 Å of the higher symmetry of space group Pmma."]}, "run_times": {"this_property": ["r²SCAN+U single point, 6 runs (spin-polarised): from 25 s (20 atoms, 36 k-points) to 39 s (40 atoms, 18 k-points) on 4 vCPUs (Intel Xeon), summing to 3.3 min.", "r²SCAN+U single point, 13 runs (40 atoms, spin-polarised): from 16 s to 47 s (both of those: 24 k-points) on 16 vCPUs, summing to 5.9 min.", "UppASD, classical Heisenberg Monte Carlo temperature scan with the model's ground state and spin waves (4 spins and 44 couplings per cell, supercells of some thousands of spins): 17 s on 16 vCPUs (Intel Xeon).", "Together these used 1.9 vCPU-hours."]}}